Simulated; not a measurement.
{"material": "amorphous Al₀.₆Y₀.₄O₁.₅ on Si", "family": "amorphous insulators on silicon, germanium and other cubic channels", "design": {"channel": "Si", "host": "Al", "guest": "Y", "share": 0.4, "nitrogen": 0}, "what": "one periodic stack of amorphous Al₀.₆Y₀.₄O₁.₅ and Si(001), with two interfaces", "formula": "Al30Y20O91Si88", "method": "A stack is periodic, with two abrupt interfaces on Si(001), and has no native oxide, interlayer, hydrogen or fixed charge. The insulator has just enough extra anions to take the electrons of the faces' cut bonds. The insulator was melted and quenched between the faces by the learned potential PET-MAD, with every mass set to 25 u, under restraints that keep the channel whole, its back bonds free of anions, the anions apart and the film unpolarised. Then r²SCAN relaxed it for up to about eight steps at one k-point, with the channel's inner planes held, and lined up the two sides by the potentials at their atoms. The insulator's edges are medians over 6 cells of the glass alone, which PET-MAD quenched and r²SCAN relaxed. They are from PBE0 with 1/ε∞ of exact exchange, in one snapshot of PET-MAD's zero-point and 300 K vibrations. The channel's edges are HSE06's at r²SCAN's lattice, with the valence edge raised as spin–orbit coupling raises r²SCAN's. The code is our DFT code, but for the channel's lattice and spin–orbit shift and the glass's ε∞, which are VASP's.", "check_against_measurements": {"summary": "This method failed its check, against internal photoemission from one group on 12 channels and photoemission from seven groups on silicon. Between channels, a change in the insulator's conduction edge over the channel's valence edge was 0.68 eV off (root mean square), where 0.5 was allowed and predicting no change gives 0.70. A change of insulator was 0.69 eV off for electrons, against 0.64, and 0.87 for holes, against 0.92. Without silica, both were about twice as far off as predicting no change. Against internal photoemission, the conduction edges of insulators other than silica lay 0.5 eV too low on silicon, on average, and 0.5 eV too high on germanium. Barriers for holes were 0.7 eV too high on average, and Al₂O₃'s and HfO₂'s on silicon 0.9 to 2.3 eV too high. Nine of the alloy channels weren't compared, SiGe among them. The channel's gap, which the barrier for electrons subtracts, is unchecked, as are the density, the permittivity and the bonds.", "properties": {}}, "caveats": ["The potential feels no long-range field, and it sets where the ions near the interface end up, and so the interface's dipole. Melting eight pairs again in r²SCAN moved their mean barriers by up to 0.7 eV, and the standard errors leave that out.", "A stack has a gap if r²SCAN gives it over 0.3 eV at its one k-point. The others are averaged in, and the mean is unsound if they are the majority.", "By our own rule, a cell is partly crystallised if its cations' strongest Bragg peak is over half a perfect crystal's. Glassy ones have 0.15 to 0.4 of it, and some lie between.", "The hybrid's gaps of these glasses can miss those of real films by about 2 eV either way. Silica's is 9.9 eV against a measured 8.9 (Afanas'ev and Stesmans, 2000)."], "why_null": "On silicon, melts by this potential put the conduction edges of Al₂O₃, AlN and ZrO₂ 0.9 to 1.7 eV below those from internal photoemission, so such melts' barriers are left null where the cations are mostly Al or mostly Zr.", "against_photoemission": "This very pair wasn't compared. In the check's Al₂O₃ on Si, the insulator's conduction edge over the channel's valence edge is 1.37 eV below the median of 4 series of measurements (whose values span 0.6 eV), and the barrier for holes is 1.87 eV above the median of 6 series of measurements (whose values span 1.0 eV). This design may miss by another amount.", "this_stack": {"electron_barrier_ev": null, "hole_barrier_ev": null, "r2scan_gap_at_one_k_point_ev": 0.471}, "mean_of_all_stacks": {"electron_barrier_ev": null, "hole_barrier_ev": null, "percent_with_a_gap": 90.0}, "partly_crystallised": false, "strongest_bragg_peak_of_the_cations": 0.148, "mean_atom_of_the_channel_faces": {"bonds_to_insulator_anions": 1.938, "bonds_to_insulator_cations": 0.0, "bonds_along_the_face": 0.0, "share_with_under_four_bonds": 0.062}, "largest_force_left_ev_angstrom": 0.142, "quench_ps": 14.4, "structure_from_learned_potential": {"lattice_angstrom": [[10.88, 0.0, 0.0], [0.0, 10.88, 0.0], [0.0, 0.0, 31.07]], "sites_fractional": [["Si", 0.0136, 0.0186, 0.4324], ["Si", 0.2193, 0.2256, 0.4386], ["Si", 0.9764, 0.4673, 0.44], ["Si", 0.2373, 0.7758, 0.4467], ["Si", 0.4989, 0.0223, 0.4297], ["Si", 0.7615, 0.2676, 0.4331], ["Si", 0.518, 0.5138, 0.4417], ["Si", 0.7092, 0.7406, 0.4449], ["Si", 0.1215, 0.3737, 0.3941], ["Si", 0.3633, 0.1354, 0.391], ["Si", 0.1304, 0.8824, 0.392], ["Si", 0.3698, 0.634, 0.4024], ["Si", 0.6209, 0.3818, 0.3926], ["Si", 0.8729, 0.1282, 0.3909], ["Si", 0.6197, 0.8762, 0.3944], ["Si", 0.873, 0.6336, 0.4028], ["Si", 0.0004, 0.2514, 0.3485], ["Si", 0.2519, 0.0007, 0.3477], ["Si", 0.9991, 0.7494, 0.3532], ["Si", 0.2518, 0.5051, 0.3537], ["Si", 0.5009, 0.2539, 0.3494], ["Si", 0.7485, 0.9991, 0.35], ["Si", 0.4929, 0.7477, 0.352], ["Si", 0.7544, 0.5072, 0.3521], ["Si", 0.125, 0.125, 0.3064], ["Si", 0.375, 0.375, 0.3064], ["Si", 0.125, 0.625, 0.3064], ["Si", 0.375, 0.875, 0.3064], ["Si", 0.625, 0.125, 0.3064], ["Si", 0.875, 0.375, 0.3064], ["Si", 0.625, 0.625, 0.3064], ["Si", 0.875, 0.875, 0.3064], ["Si", 0.0, 0.0, 0.2626], ["Si", 0.25, 0.25, 0.2626], ["Si", 0.0, 0.5, 0.2626], ["Si", 0.25, 0.75, 0.2626], ["Si", 0.5, 0.0, 0.2626], ["Si", 0.75, 0.25, 0.2626], ["Si", 0.5, 0.5, 0.2626], ["Si", 0.75, 0.75, 0.2626], ["Si", 0.125, 0.375, 0.2188], ["Si", 0.375, 0.125, 0.2188], ["Si", 0.125, 0.875, 0.2188], ["Si", 0.375, 0.625, 0.2188], ["Si", 0.625, 0.375, 0.2188], ["Si", 0.875, 0.125, 0.2188], ["Si", 0.625, 0.875, 0.2188], ["Si", 0.875, 0.625, 0.2188], ["Si", 0.0, 0.25, 0.1751], ["Si", 0.25, 0.0, 0.1751], ["Si", 0.0, 0.75, 0.1751], ["Si", 0.25, 0.5, 0.1751], ["Si", 0.5, 0.25, 0.1751], ["Si", 0.75, 0.0, 0.1751], ["Si", 0.5, 0.75, 0.1751], ["Si", 0.75, 0.5, 0.1751], ["Si", 0.125, 0.125, 0.1313], ["Si", 0.375, 0.375, 0.1313], ["Si", 0.125, 0.625, 0.1313], ["Si", 0.375, 0.875, 0.1313], ["Si", 0.625, 0.125, 0.1313], ["Si", 0.875, 0.375, 0.1313], ["Si", 0.625, 0.625, 0.1313], ["Si", 0.875, 0.875, 0.1313], ["Si", 0.9983, 0.0014, 0.0852], ["Si", 0.2473, 0.2536, 0.087], ["Si", 0.9995, 0.5019, 0.0874], ["Si", 0.2472, 0.7555, 0.0865], ["Si", 0.5, 0.9995, 0.087], ["Si", 0.7558, 0.246, 0.0895], ["Si", 0.4984, 0.5038, 0.0882], ["Si", 0.7485, 0.7525, 0.0856], ["Si", 0.1259, 0.3807, 0.0424], ["Si", 0.374, 0.1294, 0.0448], ["Si", 0.1238, 0.8817, 0.0396], ["Si", 0.3792, 0.6331, 0.0437], ["Si", 0.6358, 0.3803, 0.0503], ["Si", 0.8734, 0.1272, 0.0409], ["Si", 0.6235, 0.8763, 0.0403], ["Si", 0.8774, 0.6283, 0.0427], ["Si", 0.9809, 0.2758, 0.9994], ["Si", 0.2727, 0.9921, 0.998], ["Si", 0.0185, 0.7318, 0.9972], ["Si", 0.2379, 0.5273, 0.0013], ["Si", 0.5268, 0.2423, 0.0095], ["Si", 0.7229, 0.025, 0.9974], ["Si", 0.4765, 0.7754, 0.9952], ["Si", 0.7644, 0.4855, 0.0017], ["Y", 0.9008, 0.8737, 0.8107], ["Y", 0.4841, 0.9684, 0.6459], ["O", 0.6273, 0.8955, 0.8847], ["O", 0.6889, 0.0005, 0.654], ["Al", 0.7459, 0.0399, 0.8956], ["Y", 0.1381, 0.3351, 0.538], ["O", 0.9961, 0.3068, 0.6737], ["O", 0.5203, 0.7181, 0.5566], ["O", 0.3049, 0.3495, 0.8319], ["Al", 0.7287, 0.8972, 0.6944], ["O", 0.5494, 0.358, 0.8836], ["O", 0.2307, 0.5351, 0.5385], ["O", 0.9141, 0.5521, 0.7175], ["O", 0.3553, 0.1465, 0.7369], ["O", 0.8613, 0.3838, 0.7671], ["O", 0.2581, 0.6454, 0.6449], ["Y", 0.461, 0.2171, 0.8396], ["Al", 0.7047, 0.4079, 0.5948], ["Y", 0.1098, 0.4641, 0.6522], ["O", 0.9869, 0.6741, 0.541], ["O", 0.5774, 0.9989, 0.583], ["O", 0.3222, 0.8839, 0.6931], ["O", 0.7386, 0.1995, 0.9148], ["Al", 0.5072, 0.7758, 0.8864], ["Al", 0.2986, 0.5426, 0.7403], ["O", 0.5059, 0.0581, 0.4798], ["Al", 0.3601, 0.5036, 0.8324], ["Y", 0.8003, 0.7785, 0.9104], ["O", 0.6407, 0.4562, 0.7194], ["O", 0.0382, 0.4464, 0.5878], ["O", 0.3724, 0.8812, 0.8914], ["O", 0.7896, 0.5444, 0.5877], ["O", 0.0206, 0.5128, 0.8932], ["Y", 0.9619, 0.7407, 0.6995], ["Y", 0.8844, 0.8584, 0.5265], ["O", 0.4746, 0.1274, 0.904], ["O", 0.2348, 0.3109, 0.6767], ["O", 0.8854, 0.1093, 0.6185], ["O", 0.7834, 0.842, 0.5902], ["O", 0.478, 0.0264, 0.8056], ["O", 0.9563, 0.0733, 0.7876], ["Y", 0.8171, 0.2257, 0.8068], ["Al", 0.8619, 0.2185, 0.6609], ["Y", 0.3665, 0.6221, 0.5784], ["Al", 0.6621, 0.5452, 0.8371], ["O", 0.3918, 0.4086, 0.7375], ["O", 0.3559, 0.2672, 0.5682], ["O", 0.028, 0.5367, 0.8032], ["O", 0.286, 0.8538, 0.4897], ["Al", 0.2075, 0.9081, 0.5396], ["O", 0.9461, 0.9385, 0.4675], ["O", 0.4816, 0.7654, 0.6403], ["Al", 0.9421, 0.0561, 0.7316], ["Y", 0.1733, 0.6327, 0.909], ["O", 0.5921, 0.2679, 0.7819], ["O", 0.579, 0.9106, 0.7186], ["Y", 0.6648, 0.6977, 0.6138], ["Y", 0.4796, 0.2621, 0.5146], ["O", 0.1467, 0.5288, 0.7218], ["O", 0.7584, 0.9691, 0.9506], ["O", 0.8714, 0.3832, 0.9864], ["Y", 0.3089, 0.8941, 0.8265], ["O", 0.4868, 0.4381, 0.4845], ["O", 0.8654, 0.9438, 0.8753], ["O", 0.1314, 0.6872, 0.465], ["O", 0.5175, 0.2546, 0.6838], ["O", 0.2474, 0.0495, 0.9511], ["Al", 0.7809, 0.506, 0.7444], ["Al", 0.7893, 0.2052, 0.5272], ["O", 0.0213, 0.2391, 0.9518], ["O", 0.2782, 0.2691, 0.4836], ["O", 0.8728, 0.9135, 0.7216], ["O", 0.5766, 0.4773, 0.6245], ["Al", 0.9871, 0.108, 0.5706], ["O", 0.2722, 0.5897, 0.7937], ["O", 0.3602, 0.5887, 0.8796], ["Al", 0.9459, 0.5772, 0.5839], ["O", 0.5051, 0.3208, 0.9649], ["O", 0.1631, 0.7531, 0.8468], ["O", 0.6782, 0.2994, 0.5549], ["O", 0.298, 0.5033, 0.9544], ["O", 0.3723, 0.8811, 0.9891], ["O", 0.7485, 0.3269, 0.644], ["O", 0.1332, 0.633, 0.9849], ["Al", 0.7446, 0.0023, 0.5991], ["O", 0.0559, 0.9627, 0.5508], ["O", 0.2672, 0.083, 0.8547], ["Y", 0.5018, 0.5126, 0.9298], ["Al", 0.9277, 0.5501, 0.8483], ["Y", 0.5745, 0.744, 0.7636], ["Al", 0.2841, 0.134, 0.5887], ["Al", 0.5392, 0.4085, 0.7621], ["O", 0.706, 0.8765, 0.7932], ["O", 0.5058, 0.7255, 0.9463], ["O", 0.6159, 0.1325, 0.9881], ["O", 0.1303, 0.1779, 0.5842], ["O", 0.713, 0.6021, 0.7837], ["O", 0.5149, 0.5014, 0.8086], ["O", 0.0514, 0.773, 0.766], ["O", 0.7084, 0.2112, 0.4777], ["Y", 0.5115, 0.9002, 0.5289], ["Al", 0.1255, 0.6683, 0.8003], ["O", 0.3, 0.0695, 0.6412], ["O", 0.2221, 0.7771, 0.5745], ["O", 0.0996, 0.8647, 0.6578], ["O", 0.6176, 0.6234, 0.4517], ["O", 0.0382, 0.4706, 0.4881], ["Y", 0.896, 0.3406, 0.9107], ["Al", 0.3645, 0.7354, 0.6775], ["O", 0.8035, 0.0503, 0.5464], ["O", 0.4062, 0.6548, 0.7235], ["O", 0.7498, 0.741, 0.6813], ["O", 0.8637, 0.3702, 0.4467], ["Al", 0.6074, 0.9498, 0.8303], ["Al", 0.3396, 0.0372, 0.9061], ["Al", 0.1072, 0.6034, 0.5111], ["O", 0.9701, 0.7597, 0.9492], ["O", 0.6871, 0.0937, 0.842], ["Al", 0.2022, 0.9808, 0.676], ["O", 0.0108, 0.6516, 0.6313], ["O", 0.0973, 0.3044, 0.7574], ["O", 0.7924, 0.4567, 0.8528], ["O", 0.615, 0.6436, 0.8789], ["Al", 0.6112, 0.3792, 0.6692], ["O", 0.0937, 0.0776, 0.7061], ["O", 0.6991, 0.5304, 0.958], ["Al", 0.0137, 0.452, 0.7531], ["Al", 0.5814, 0.2394, 0.9225], ["Y", 0.1397, 0.2257, 0.8226], ["O", 0.9685, 0.2619, 0.8512], ["Al", 0.3677, 0.2747, 0.7042], ["O", 0.3279, 0.0059, 0.5555], ["Al", 0.1405, 0.7494, 0.6219], ["Y", 0.5429, 0.0993, 0.7434], ["O", 0.8803, 0.7031, 0.8514], ["O", 0.1152, 0.1208, 0.4506], ["Al", 0.1129, 0.2402, 0.7054], ["O", 0.7094, 0.8147, 0.4901], ["O", 0.8296, 0.1575, 0.7129], ["O", 0.9473, 0.2335, 0.5344], ["O", 0.4858, 0.7937, 0.8243]]}, "structure_after_r2scan": {"lattice_angstrom": [[10.88, 0.0, 0.0], [0.0, 10.88, 0.0], [0.0, 0.0, 31.07]], "sites_fractional": [["Si", 0.018, 0.015, 0.4314], ["Si", 0.223, 0.22, 0.4372], ["Si", 0.979, 0.4593, 0.4395], ["Si", 0.2471, 0.7686, 0.4481], ["Si", 0.4997, 0.0168, 0.4288], ["Si", 0.768, 0.2616, 0.4314], ["Si", 0.5218, 0.5056, 0.442], ["Si", 0.7143, 0.7304, 0.4423], ["Si", 0.1233, 0.369, 0.3937], ["Si", 0.3671, 0.1329, 0.3896], ["Si", 0.1368, 0.8768, 0.3935], ["Si", 0.3717, 0.6262, 0.4037], ["Si", 0.6246, 0.3775, 0.3928], ["Si", 0.8787, 0.1247, 0.3898], ["Si", 0.6218, 0.8694, 0.3938], ["Si", 0.8779, 0.6276, 0.4025], ["Si", 0.0013, 0.2504, 0.3476], ["Si", 0.2511, 0.9979, 0.3476], ["Si", 0.0014, 0.7488, 0.3533], ["Si", 0.2512, 0.5032, 0.3535], ["Si", 0.5028, 0.2546, 0.3488], ["Si", 0.7484, 0.9992, 0.3498], ["Si", 0.4907, 0.7441, 0.3519], ["Si", 0.7552, 0.5055, 0.3518], ["Si", 0.125, 0.125, 0.3064], ["Si", 0.375, 0.375, 0.3064], ["Si", 0.125, 0.625, 0.3064], ["Si", 0.375, 0.875, 0.3064], ["Si", 0.625, 0.125, 0.3064], ["Si", 0.875, 0.375, 0.3064], ["Si", 0.625, 0.625, 0.3064], ["Si", 0.875, 0.875, 0.3064], ["Si", 0.0, 0.0, 0.2626], ["Si", 0.25, 0.25, 0.2626], ["Si", 0.0, 0.5, 0.2626], ["Si", 0.25, 0.75, 0.2626], ["Si", 0.5, 0.0, 0.2626], ["Si", 0.75, 0.25, 0.2626], ["Si", 0.5, 0.5, 0.2626], ["Si", 0.75, 0.75, 0.2626], ["Si", 0.125, 0.375, 0.2188], ["Si", 0.375, 0.125, 0.2188], ["Si", 0.125, 0.875, 0.2188], ["Si", 0.375, 0.625, 0.2188], ["Si", 0.625, 0.375, 0.2188], ["Si", 0.875, 0.125, 0.2188], ["Si", 0.625, 0.875, 0.2188], ["Si", 0.875, 0.625, 0.2188], ["Si", 0.0, 0.25, 0.1751], ["Si", 0.25, 0.0, 0.1751], ["Si", 0.0, 0.75, 0.1751], ["Si", 0.25, 0.5, 0.1751], ["Si", 0.5, 0.25, 0.1751], ["Si", 0.75, 0.0, 0.1751], ["Si", 0.5, 0.75, 0.1751], ["Si", 0.75, 0.5, 0.1751], ["Si", 0.125, 0.125, 0.1313], ["Si", 0.375, 0.375, 0.1313], ["Si", 0.125, 0.625, 0.1313], ["Si", 0.375, 0.875, 0.1313], ["Si", 0.625, 0.125, 0.1313], ["Si", 0.875, 0.375, 0.1313], ["Si", 0.625, 0.625, 0.1313], ["Si", 0.875, 0.875, 0.1313], ["Si", 0.9995, 0.9996, 0.0853], ["Si", 0.2485, 0.251, 0.0873], ["Si", 0.9993, 0.5007, 0.0881], ["Si", 0.2469, 0.7555, 0.0863], ["Si", 0.5001, 0.9986, 0.0868], ["Si", 0.7548, 0.2449, 0.0893], ["Si", 0.5005, 0.5006, 0.0883], ["Si", 0.7499, 0.7494, 0.0862], ["Si", 0.122, 0.3752, 0.0439], ["Si", 0.3729, 0.1271, 0.0436], ["Si", 0.1228, 0.8801, 0.0382], ["Si", 0.3785, 0.6284, 0.045], ["Si", 0.6323, 0.3745, 0.0487], ["Si", 0.8708, 0.1218, 0.0415], ["Si", 0.6233, 0.87, 0.0412], ["Si", 0.8753, 0.6233, 0.0429], ["Si", 0.9767, 0.2707, 0.0011], ["Si", 0.2745, 0.9887, 0.9965], ["Si", 0.0184, 0.7246, 0.9979], ["Si", 0.2348, 0.5206, 0.0047], ["Si", 0.5282, 0.2323, 0.007], ["Si", 0.7238, 0.015, 0.9977], ["Si", 0.4745, 0.7696, 0.9967], ["Si", 0.7632, 0.4797, 0.0016], ["Y", 0.9077, 0.8563, 0.8127], ["Y", 0.4772, 0.9483, 0.6309], ["O", 0.6318, 0.8787, 0.8849], ["O", 0.6825, 0.9658, 0.6483], ["Al", 0.749, 0.0204, 0.8948], ["Y", 0.1413, 0.3181, 0.536], ["O", 0.9987, 0.2798, 0.6704], ["O", 0.5304, 0.6986, 0.5548], ["O", 0.2907, 0.3255, 0.831], ["Al", 0.729, 0.8721, 0.6913], ["O", 0.5586, 0.3621, 0.8828], ["O", 0.2394, 0.5158, 0.5391], ["O", 0.9219, 0.525, 0.7122], ["O", 0.369, 0.155, 0.7509], ["O", 0.8671, 0.3613, 0.7636], ["O", 0.2673, 0.624, 0.6451], ["Y", 0.4469, 0.1952, 0.8265], ["Al", 0.708, 0.3816, 0.5908], ["Y", 0.1137, 0.443, 0.6532], ["O", 0.9927, 0.6517, 0.542], ["O", 0.595, 0.9772, 0.5738], ["O", 0.3321, 0.8708, 0.6878], ["O", 0.7339, 0.183, 0.9109], ["Al", 0.5112, 0.7626, 0.8879], ["Al", 0.3051, 0.5299, 0.7404], ["O", 0.5039, 0.0478, 0.479], ["Al", 0.3484, 0.4777, 0.8331], ["Y", 0.8037, 0.7589, 0.9107], ["O", 0.6508, 0.4076, 0.7087], ["O", 0.046, 0.4248, 0.5881], ["O", 0.377, 0.869, 0.8912], ["O", 0.7952, 0.5186, 0.5879], ["O", 0.0087, 0.4914, 0.8925], ["Y", 0.9662, 0.719, 0.6986], ["Y", 0.9031, 0.837, 0.5232], ["O", 0.4711, 0.1241, 0.8949], ["O", 0.2401, 0.2917, 0.68], ["O", 0.8922, 0.0791, 0.6165], ["O", 0.7962, 0.818, 0.5855], ["O", 0.4895, 0.002, 0.8019], ["O", 0.9587, 0.0547, 0.7857], ["Y", 0.814, 0.2123, 0.8063], ["Al", 0.8646, 0.1912, 0.6574], ["Y", 0.3808, 0.5977, 0.5786], ["Al", 0.6293, 0.4824, 0.8517], ["O", 0.4105, 0.4055, 0.7354], ["O", 0.36, 0.2476, 0.5676], ["O", 0.0236, 0.5176, 0.8026], ["O", 0.309, 0.8453, 0.4901], ["Al", 0.2256, 0.8881, 0.5411], ["O", 0.9476, 0.9355, 0.4662], ["O", 0.4892, 0.7421, 0.6376], ["Al", 0.9414, 0.0327, 0.7299], ["Y", 0.1612, 0.6099, 0.9097], ["O", 0.6044, 0.257, 0.78], ["O", 0.5926, 0.8869, 0.7215], ["Y", 0.6761, 0.6791, 0.6113], ["Y", 0.4818, 0.2481, 0.5133], ["O", 0.1524, 0.5109, 0.7223], ["O", 0.7606, 0.9576, 0.9512], ["O", 0.8684, 0.3762, 0.9854], ["Y", 0.3109, 0.8656, 0.8267], ["O", 0.494, 0.4289, 0.4853], ["O", 0.8723, 0.9237, 0.8773], ["O", 0.1372, 0.6942, 0.4714], ["O", 0.507, 0.2172, 0.6809], ["O", 0.2553, 0.0437, 0.9486], ["Al", 0.7837, 0.4678, 0.7335], ["Al", 0.7965, 0.1832, 0.5231], ["O", 0.0207, 0.2263, 0.9545], ["O", 0.2838, 0.2608, 0.4825], ["O", 0.8733, 0.8906, 0.719], ["O", 0.5721, 0.4408, 0.6179], ["Al", 0.9907, 0.0859, 0.5667], ["O", 0.2709, 0.5721, 0.794], ["O", 0.3425, 0.5574, 0.8813], ["Al", 0.9518, 0.5539, 0.5841], ["O", 0.5059, 0.3045, 0.9611], ["O", 0.1578, 0.7332, 0.8472], ["O", 0.6832, 0.2761, 0.55], ["O", 0.2916, 0.4872, 0.9581], ["O", 0.3733, 0.8768, 0.9895], ["O", 0.7454, 0.2884, 0.6375], ["O", 0.1334, 0.6262, 0.9869], ["Al", 0.7552, 0.9768, 0.5953], ["O", 0.0716, 0.9427, 0.5482], ["O", 0.2663, 0.0575, 0.8498], ["Y", 0.4887, 0.505, 0.9346], ["Al", 0.9174, 0.5284, 0.8466], ["Y", 0.5794, 0.7205, 0.7654], ["Al", 0.2837, 0.1203, 0.5895], ["Al", 0.5638, 0.4116, 0.7608], ["O", 0.7155, 0.8391, 0.7964], ["O", 0.5017, 0.7167, 0.9479], ["O", 0.6158, 0.1197, 0.9881], ["O", 0.1316, 0.1594, 0.5816], ["O", 0.6797, 0.5447, 0.7686], ["O", 0.5032, 0.4705, 0.8122], ["O", 0.0516, 0.7526, 0.7657], ["O", 0.7165, 0.19, 0.4736], ["Y", 0.5377, 0.8702, 0.5207], ["Al", 0.1229, 0.6476, 0.8005], ["O", 0.2972, 0.06, 0.6422], ["O", 0.2321, 0.7537, 0.5741], ["O", 0.1054, 0.8412, 0.6567], ["O", 0.6186, 0.6182, 0.4526], ["O", 0.0489, 0.4621, 0.4863], ["Y", 0.9008, 0.3168, 0.9101], ["Al", 0.3745, 0.7199, 0.6764], ["O", 0.8228, 0.0297, 0.5437], ["O", 0.407, 0.6489, 0.7251], ["O", 0.7586, 0.7179, 0.6768], ["O", 0.8638, 0.3667, 0.4489], ["Al", 0.6139, 0.9261, 0.829], ["Al", 0.3415, 0.0271, 0.9021], ["Al", 0.118, 0.5899, 0.5124], ["O", 0.9728, 0.7426, 0.9487], ["O", 0.7009, 0.0654, 0.8387], ["Al", 0.204, 0.9607, 0.6738], ["O", 0.0186, 0.6287, 0.6309], ["O", 0.0967, 0.2837, 0.7553], ["O", 0.785, 0.4317, 0.8505], ["O", 0.6011, 0.6183, 0.8816], ["Al", 0.6037, 0.336, 0.6618], ["O", 0.0973, 0.0545, 0.7059], ["O", 0.694, 0.5284, 0.9591], ["Al", 0.0171, 0.4325, 0.7522], ["Al", 0.5781, 0.2301, 0.9161], ["Y", 0.1328, 0.1961, 0.8189], ["O", 0.9678, 0.2402, 0.8504], ["Al", 0.3725, 0.2639, 0.7097], ["O", 0.3415, 0.9822, 0.5637], ["Al", 0.149, 0.7247, 0.6213], ["Y", 0.5538, 0.0801, 0.7391], ["O", 0.8774, 0.6823, 0.8513], ["O", 0.1173, 0.1182, 0.4506], ["Al", 0.1136, 0.2175, 0.704], ["O", 0.7204, 0.803, 0.4884], ["O", 0.8281, 0.1302, 0.7089], ["O", 0.9525, 0.2175, 0.532], ["O", 0.4896, 0.7741, 0.8263]]}, "definitions": "The barrier for holes is the channel's valence edge less the insulator's, and that for electrons is the insulator's conduction edge less the channel's. By our own rule, the glass's valence edge passes over one filled level for every 20 anions, which in oxides usually puts it 0.2 to 0.7 eV under the highest, and with nitrogen can put it further. Its conduction edge passes over up to as many empty levels that are spread over fewer than ten atoms.", "run_times": ["r²SCAN and HSE06 on the channel's crystal in our DFT code (8 atoms): 26 s on 16 vCPUs (Intel Xeon).", "melt, quench and vibrations of the glass with PET-MAD, 6 runs (110 atoms): 780 to 2,327 s each on 4 vCPUs (AMD EPYC, Intel Xeon).", "r²SCAN relaxation of the glass in our DFT code, 6 runs (110 atoms): 88 to 298 s each on 16 vCPUs (AMD EPYC, Intel Xeon).", "levels of the glass in our DFT code, once with HSE06 and twice with dielectric-dependent PBE0, 6 runs (110 atoms): 151 to 569 s each on 16 vCPUs (AMD EPYC).", "melt and quench of the insulator on the channel with PET-MAD, 10 runs (229 atoms): 846 to 1,497 s each on 16 vCPUs (AMD EPYC, Intel Xeon).", "r²SCAN relaxation of the stack in our DFT code, 10 runs (229 atoms): 102 to 532 s each on 16 vCPUs (AMD EPYC, Intel Xeon)."]}